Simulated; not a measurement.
{"formula": "Ti4BiN", "space_group": "Cmcm", "property": "magnetic ground state among collinear orders", "method": {"name": "r²SCAN", "program": "dft", "known_error": "On metals with no moment on V to Ni or in an f shell in our tests, it told rightly whether a magnet has a net moment or is an antiferromagnet in 4 of 7, gave moments to 7 of 18 that have no magnetic order, and made weak magnets' moments several times too large. Its competing phases and elements may have used any of our builds. Put on one zero, their energies agreed within 0.13 meV per atom in nine of ten, but about one magnetic run in fifty ended in another state."}, "notes": ["The moments are spins alone, and a site's is that within a sphere whose radius is about 0.4 of its atom's shortest bond.", "A label such as Ti1 counts that element's sites, in the structure's order.", "The values with spin–orbit coupling rest on a further run, with no atom moved and the spins started along c. All the others leave it out.", "r²SCAN can give a metal moments that are too large, or that the real one lacks, and can choose the wrong order."], "caution": "Some of these results are doubtful; see the notes after them.", "values": {"magnetic_order": "antiferromagnetic", "kind_of_order_is_decided_in_this_method": true, "net_moment_μB_per_formula_unit": 0.0, "site_moments_μB": {"Ti1": [0.19, -0.19], "Ti2": [0.84, -0.84]}, "with_spin_orbit": {"sizes_of_spin_moments_μB": {"Ti": {"from": 0.03, "to": 0.86}}}, "without_it_on_the_same_k_points": {"sizes_of_spin_moments_μB": {"Ti": {"from": 0.03, "to": 0.84}}}, "list_of_orders": [{"order": "spins opposed in none of the Ti2–Ti2 pairs at 4.16 Å, all at 4.21 Å and none at 6.58 Å", "energy_meV_per_magnetic_atom": -19.2}, {"order": "spins opposed in all of the Ti2–Ti2 pairs at 4.16 Å, half at 4.21 Å and all at 6.58 Å", "energy_meV_per_magnetic_atom": -12.7}, {"order": "the ground state's order (spins opposed in none of the Ti2–Ti2 pairs at 4.16 Å, all at 4.21 Å and all at 6.58 Å)", "energy_meV_per_magnetic_atom": -12.0}, {"order": "spins opposed in all of the Ti2–Ti2 pairs at 4.16 Å, half at 4.21 Å and none at 6.58 Å", "energy_meV_per_magnetic_atom": -9.2}, {"order": "parallel spins", "energy_meV_per_magnetic_atom": 0}]}, "structure": {"cell": {"a": 4.055, "b": 16.241, "c": 6.06}, "sites": [["Ti", "4c", 0, 0.0043, 0.25], ["Ti", "4c", 0, 0.1901, 0.25], ["Ti", "8f", 0, 0.4125, 0.507], ["Bi", "4c", 0, 0.8171, 0.25], ["N", "4c", 0, 0.4983, 0.25]], "relaxed_in": "r²SCAN", "starting_structure": "a calculated one from the Alexandria database"}, "ground_state": {"method": "r²SCAN", "program": "dft", "energy_above_hull_meV_per_atom": 96}, "notes_on_the_results": {"notes": ["By their coarse meshes of k-points, the list's energies can be several meV off.", "Spins are parallel out to 4.05 Å, and opposed in all of the Ti2–Ti2 pairs at 4.13 Å. That leaves out the Ti atoms with smaller moments. The spins form alternating (001) layers, 3.0 Å apart. The pairs that N bridges at over 140° are Ti–N–Ti at 4.05 Å (174°), all parallel.", "This is the lowest state found from nine collinear starts. The list's distances and energies, per magnetic atom, are from rougher runs with fewer k-points, on the structure relaxed from parallel spins. With the two compared states relaxed and with the full k-points, this state lies 39 meV per magnetic atom below parallel spins. The order that is lowest in the list was relaxed too, and ended clearly higher. The list leaves out further states, from −6.4 up. The atoms that count as magnetic here are 1/4 of the Ti.", "This order ends lower than in the list, after a relaxation that strains the crystal by up to 2.7% and shifts atoms by up to 0.09 Å."]}}